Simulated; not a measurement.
{"formula": "SrPdGa", "space_group": "P6_3/mmc", "property": "electric field gradients and quadrupole couplings", "method": {"name": "r²SCAN", "program": "our DFT code", "known_error": "In our tests on 74 crystals, 83 quadrupole couplings of various elements lay typically 10% from the measured ones, and within 25% four times in five, though small ones can be far off."}, "notes": ["The gradients are for atoms at rest. Vzz is the tensor's principal value of largest size. A coupling is the size of eQVzz/h, for the isotope's tabulated quadrupole moment Q (Stone, IAEA, INDC(NDS)-0833, 2021).", "The gradient at Pd is what is left of large parts that cancel. In our repeats of gradients over 0.3 × 10²¹ V/m² that passed our other checks, our DFT code's and VASP's sizes differed by over a quarter at 3 of 36 sites of Pd and 12 of 55 of Pt."], "caution": "Some of these results are doubtful; see the notes after them.", "structure": {"cell": {"a": 4.349, "c": 8.995}, "sites": [["Sr", "2a", 0, 0, 0], ["Pd", "2c", "1/3", "2/3", 0.25], ["Ga", "2d", "1/3", "2/3", 0.75]], "relaxed_in": "r²SCAN", "starting_structure": "a calculated one from the Alexandria database"}, "values": {"sites": {"Sr": {"Vzz_1e21_V_per_m2": -4.08, "asymmetry": 0.0, "isotope": "87Sr", "quadrupole_coupling_size_MHz": 30.1, "highest_NQR_line_MHz": 5.02}, "Pd": {"Vzz_1e21_V_per_m2": 5.89, "asymmetry": 0.0, "isotope": "105Pd", "quadrupole_coupling_size_MHz": 94.1, "highest_NQR_line_MHz": 28.2}, "Ga": {"Vzz_1e21_V_per_m2": 10.7, "asymmetry": 0.0, "Vzz_axis": "along c", "isotope": "69Ga", "quadrupole_coupling_size_MHz": 44.1, "highest_NQR_line_MHz": 22.0}}}, "ground_state": {"method": "r²SCAN", "program": "our DFT code", "energy_above_hull_meV_per_atom": 35, "magnetic_order": "none"}, "notes_on_the_results": {"notes": ["By Löwdin's projections, Ga's p orbital along the axis of Vzz holds 0.65 electrons, and the two across it 0.76 each on average. These counts move charge from anions to cations, so they compare only between sites with like neighbours, and to about 0.03 electron. In our tests an imbalance of under 0.2 electron followed the gradient poorly.", "At Sr and Pd, a coarser mesh of k-points may change the gradient by up to a quarter, or by 0.04 × 10²¹ V/m² where it is small.", "The remaining notes are on the crystal's structure and ground state.", "The crystal lies 35 meV per atom above another structure of this formula, one built by analogy with a form of LaNiGa, in space group P2_1/c."]}, "run_times": {"this_property": ["Our DFT code, r²SCAN single point with electric field gradients (6 atoms, 3,249 k-points): 10 s on 16 vCPUs (Intel Xeon).", "Our DFT code, r²SCAN single point with electric field gradients (6 atoms, 1,575 k-points): 21 s on 4 vCPUs (Intel Xeon).", "Our DFT code, r²SCAN single point (6 atoms, 864 k-points): 20 s on 4 vCPUs (Intel Xeon).", "Together these used 5.4 vCPU-minutes."]}}